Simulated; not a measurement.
{"series": "Wet etching by H₃PO₄, with 3 further water molecules: Si–OSiH₃, with F or CH₃ on the centre", "what_changes": "the number of CH₃ groups on the centre", "about": "These values are gathered from the members' own records, and the series may have further members that aren't given here. A pair of members is compared in the methods that have both. The methods disagree on it if two put it in opposite orders, each by more than any stated margin, and it's otherwise too close to tell if one is within that margin. Signs are counted likewise. A percentage is null where the mean size is within the margin. Agreement between methods doesn't show that they're right.", "quantities": [{"quantity": "the free-energy barrier at 25 °C, in kJ/mol, as the largest rise from the separate reactants, their complex or an intermediate", "methods_and_checks": ["Each cluster is a free molecule, whose name gives the bond that breaks after a dash, or as atoms 1 and 2 of its SMILES, and one step's rate isn't a film's etch rate. The functionals' values are def2-TZVPD single points by PySCF 2.15.1, in SMD water unless another continuum is named, on B3LYP-D4's structures, which a learned potential proposed, and with B3LYP-D4's vibrations. Any CCSD(T) is Psi4 1.11's DLPNO, with MP2's correction to the basis limit and ωB97M-V's solvation. The separate reactants are the cluster alone, and the etchant with its waters, each at 1 mol/L but for water, which is pure. Every method's barrier is along the path whose top is the lowest found by ωB97M-V, though it may start from a minimum beside that path, and every method's highest free energy is on that same path, which needn't be the lowest by the other methods. These calculations missed their check against measurements. ωB97M-V's barriers are 13 kJ/mol (17%) off on average for molecules in water, and order 49 of 53 clearly different pairs rightly, but its differences are about as far off as the measured ones are large. Against films' etch rates it's 27 kJ/mol (30%) off for Si, Ge and their compounds, and 44 (54%) too low for metals' oxides. It orders only 24 of 35 clear pairs of films rightly, and wrongly makes nitride faster than silica in dilute HF, and Ge slower than Si in H₂O₂."], "members": [{"member": "SiF₃–OSiH₃", "note": "Associative.", "ωB97M-V": 49.6, "PBE0-D3(BJ)": 52.0, "r²SCAN-D4": 42.1, "LC-ωPBE-D3(BJ)": 48.5, "ωB97M-V in C-PCM": 56.8}, {"member": "Si(CH₃)F₂–OSiH₃", "note": "Associative.", "ωB97M-V": 68.4, "PBE0-D3(BJ)": 62.2, "r²SCAN-D4": 57.7, "LC-ωPBE-D3(BJ)": 64.8, "ωB97M-V in C-PCM": 71.2}, {"member": "Si(CH₃)₂F–OSiH₃", "note": "Associative.", "ωB97M-V": 89.8, "PBE0-D3(BJ)": 82.4, "r²SCAN-D4": 78.4, "LC-ωPBE-D3(BJ)": 86.0, "ωB97M-V in C-PCM": 96.0}, {"member": "Si(CH₃)₃–OSiH₃", "note": "Direct.", "ωB97M-V": 104.7, "PBE0-D3(BJ)": 105.0, "r²SCAN-D4": 103.8, "LC-ωPBE-D3(BJ)": 104.4, "ωB97M-V in C-PCM": 112.3}]}, {"quantity": "the path's highest free energy above the separate reactants at 25 °C, in kJ/mol", "methods_and_checks": ["Each cluster is a free molecule, whose name gives the bond that breaks after a dash, or as atoms 1 and 2 of its SMILES, and one step's rate isn't a film's etch rate. The functionals' values are def2-TZVPD single points by PySCF 2.15.1, in SMD water unless another continuum is named, on B3LYP-D4's structures, which a learned potential proposed, and with B3LYP-D4's vibrations. Any CCSD(T) is Psi4 1.11's DLPNO, with MP2's correction to the basis limit and ωB97M-V's solvation. The separate reactants are the cluster alone, and the etchant with its waters, each at 1 mol/L but for water, which is pure. Every method's barrier is along the path whose top is the lowest found by ωB97M-V, though it may start from a minimum beside that path, and every method's highest free energy is on that same path, which needn't be the lowest by the other methods. These calculations missed their check against measurements. ωB97M-V's barriers are 13 kJ/mol (17%) off on average for molecules in water, and order 49 of 53 clearly different pairs rightly, but its differences are about as far off as the measured ones are large. Against films' etch rates it's 27 kJ/mol (30%) off for Si, Ge and their compounds, and 44 (54%) too low for metals' oxides. It orders only 24 of 35 clear pairs of films rightly, and wrongly makes nitride faster than silica in dilute HF, and Ge slower than Si in H₂O₂."], "members": [{"member": "SiF₃–OSiH₃", "ωB97M-V": 49.6, "PBE0-D3(BJ)": 52.0, "r²SCAN-D4": 42.1, "LC-ωPBE-D3(BJ)": 48.5, "ωB97M-V in C-PCM": 56.8}, {"member": "Si(CH₃)F₂–OSiH₃", "ωB97M-V": 68.4, "PBE0-D3(BJ)": 62.2, "r²SCAN-D4": 57.7, "LC-ωPBE-D3(BJ)": 64.8, "ωB97M-V in C-PCM": 71.2}, {"member": "Si(CH₃)₂F–OSiH₃", "ωB97M-V": 89.8, "PBE0-D3(BJ)": 82.4, "r²SCAN-D4": 78.4, "LC-ωPBE-D3(BJ)": 86.0, "ωB97M-V in C-PCM": 96.0}, {"member": "Si(CH₃)₃–OSiH₃", "ωB97M-V": 104.7, "PBE0-D3(BJ)": 105.0, "r²SCAN-D4": 103.8, "LC-ωPBE-D3(BJ)": 104.4, "ωB97M-V in C-PCM": 112.3}]}, {"quantity": "the free energy of the whole reaction with the neutral reagent, between separate molecules with no explicit water at 25 °C, in kJ/mol", "methods_and_checks": ["Each cluster is a free molecule, whose name gives the bond that breaks after a dash, or as atoms 1 and 2 of its SMILES, and one step's rate isn't a film's etch rate. The functionals' values are def2-TZVPD single points by PySCF 2.15.1, in SMD water unless another continuum is named, on B3LYP-D4's structures, which a learned potential proposed, and with B3LYP-D4's vibrations. Any CCSD(T) is Psi4 1.11's DLPNO, with MP2's correction to the basis limit and ωB97M-V's solvation. The separate reactants are the cluster alone, and the etchant with its waters, each at 1 mol/L but for water, which is pure.", "Against eight measured equilibria, ωB97M-V's net reactions are 28 kJ/mol (109%) too favourable for the four in which HF replaces a borate's OH, and 6 (47%) off on average for the rest."], "members": [{"member": "SiF₃–OSiH₃", "ωB97M-V": 25.9, "PBE0-D3(BJ)": 25.7, "r²SCAN-D4": 24.9, "LC-ωPBE-D3(BJ)": 26.6, "CCSD(T)": 26.6, "ωB97M-V in C-PCM": 27.4}, {"member": "Si(CH₃)F₂–OSiH₃", "ωB97M-V": 17.7, "PBE0-D3(BJ)": 17.2, "r²SCAN-D4": 17.8, "LC-ωPBE-D3(BJ)": 17.3, "CCSD(T)": 18.1, "ωB97M-V in C-PCM": 19.8}, {"member": "Si(CH₃)₂F–OSiH₃", "ωB97M-V": 7.4, "PBE0-D3(BJ)": 7.5, "r²SCAN-D4": 8.3, "LC-ωPBE-D3(BJ)": 6.9, "CCSD(T)": 8.3, "ωB97M-V in C-PCM": 9.9}, {"member": "Si(CH₃)₃–OSiH₃", "ωB97M-V": -2.2, "PBE0-D3(BJ)": -2.0, "r²SCAN-D4": -0.6, "LC-ωPBE-D3(BJ)": -3.4, "CCSD(T)": -1.2, "ωB97M-V in C-PCM": 0.9}], "agreement": {"margin": 4.0, "all methods": {"on_each_member's_sign": {"agree": 3, "disagree": 0, "too_close_to_tell": 1}, "on_each_pair's_order": {"agree": 6, "disagree": 0}}, "PBE0-D3(BJ) against ωB97M-V": {"on_each_member's_sign": {"agree": 3, "disagree": 0, "too_close_to_tell": 1}, "on_each_pair's_order": {"agree": 6, "disagree": 0}, "mean_difference": -0.1, "mean_absolute_difference_as_percent_of_the_mean_size": 1.9, "mean_absolute_difference_in_changes_between_members_as_percent_of_their_mean_size": 2.5}, "r²SCAN-D4 against ωB97M-V": {"on_each_member's_sign": {"agree": 3, "disagree": 0, "too_close_to_tell": 1}, "on_each_pair's_order": {"agree": 6, "disagree": 0}, "mean_difference": 0.4, "mean_absolute_difference_as_percent_of_the_mean_size": 6.8, "mean_absolute_difference_in_changes_between_members_as_percent_of_their_mean_size": 9.1}, "LC-ωPBE-D3(BJ) against ωB97M-V": {"on_each_member's_sign": {"agree": 3, "disagree": 0, "too_close_to_tell": 1}, "on_each_pair's_order": {"agree": 6, "disagree": 0}, "mean_difference": -0.35, "mean_absolute_difference_as_percent_of_the_mean_size": 5.3, "mean_absolute_difference_in_changes_between_members_as_percent_of_their_mean_size": 6.1}, "CCSD(T) against ωB97M-V": {"on_each_member's_sign": {"agree": 3, "disagree": 0, "too_close_to_tell": 1}, "on_each_pair's_order": {"agree": 6, "disagree": 0}, "mean_difference": 0.75, "mean_absolute_difference_as_percent_of_the_mean_size": 5.6, "mean_absolute_difference_in_changes_between_members_as_percent_of_their_mean_size": 2.1}, "ωB97M-V in C-PCM against ωB97M-V": {"on_each_member's_sign": {"agree": 3, "disagree": 0, "too_close_to_tell": 1}, "on_each_pair's_order": {"agree": 6, "disagree": 0}, "mean_difference": 2.3, "mean_absolute_difference_as_percent_of_the_mean_size": 17.3, "mean_absolute_difference_in_changes_between_members_as_percent_of_their_mean_size": 5.5}}}]}